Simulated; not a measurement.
{"formula": "NaEuP4O12", "space_group": "P2_1/c", "property": "Bader charges", "method": {"name": "r²SCAN, with Bader's analysis of the density", "program": "our DFT code", "known_error": "In our tests on over 100 crystals, our DFT code's and VASP's mean charges of an element differed by 0.01 e in the median, and by about 0.3 e at most, in perchlorates, where our DFT code's match a calculation with all the electrons."}, "notes": ["Sites are numbered by element in the order of the structure's list, and are given only where an element's atoms differ by 0.05 e or more.", "A Bader charge is not an oxidation state: in a salt it's usually smaller, and in an alloy it also counts how the atoms share the space.", "Our own script averages the atoms' charges, and gives any maximum of the density on a bond between two like atoms of a non-metal or metalloid to those atoms.", "The remaining notes are on the crystal's structure and ground state.", "r²SCAN puts Eu's filled 4f levels too high, which narrows the gap of a compound of divalent Eu or closes it, and its volume can be 5% too small. It also binds trivalent Eu too weakly, by about 0.6 eV for each Eu atom beyond its usual error, in our test against measurement.", "Beside the open 4f shell of trivalent Ce, Eu or Yb, the gap in r²SCAN usually opens at the 4f levels, and was 4 to 8 times too narrow in our tests on five oxides.", "r²SCAN can choose the wrong magnetic order, or give one to a crystal that really has none."], "caution": "The crystal's structure or ground state is in some doubt; see the notes after the results.", "values": {"mean_charges_e": {"Na": 0.91, "Eu": 2.31, "P": 3.88, "O": -1.56}, "charges_of_unlike_sites_e": {"O1": -1.61, "O2": -1.61, "O3": -1.54, "O4": -1.53, "O5": -1.55, "O6": -1.55, "O7": -1.61, "O8": -1.54, "O9": -1.54, "O10": -1.6, "O11": -1.53, "O12": -1.54}, "mean_basin_volumes_Å3": {"Na": 9.1, "Eu": 14.8, "P": 2.8, "O": 15.9}}, "structure": {"cell": {"a": 7.198, "b": 13.083, "c": 12.135, "beta": 125.73}, "sites": [["Na", "4e", 0.0628, 0.2216, 0.0633], ["Eu", "4e", 0.463, 0.2185, 0.9767], ["P", "4e", 0.0077, 0.6016, 0.2569], ["P", "4e", 0.1129, 0.6148, 0.7365], ["P", "4e", 0.3447, 0.6285, 0.1962], ["P", "4e", 0.4312, 0.09, 0.6993], ["O", "4e", 0.0728, 0.5131, 0.7907], ["O", "4e", 0.0974, 0.6258, 0.167], ["O", "4e", 0.095, 0.1468, 0.8976], ["O", "4e", 0.1928, 0.6082, 0.4056], ["O", "4e", 0.2002, 0.1659, 0.2946], ["O", "4e", 0.2152, 0.6893, 0.85], ["O", "4e", 0.2962, 0.5801, 0.7095], ["O", "4e", 0.3271, 0.7118, 0.1066], ["O", "4e", 0.3455, 0.162, 0.5837], ["O", "4e", 0.3521, 0.5221, 0.134], ["O", "4e", 0.3633, 0.1094, 0.7922], ["O", "4e", 0.4732, 0.1323, 0.1553]], "relaxed_in": "r²SCAN", "starting_structure": "a calculated one from the Materials Project"}, "ground_state": {"method": "r²SCAN", "program": "our DFT code", "energy_above_hull_meV_per_atom": 0, "magnetic_order": "ferromagnetic", "kind_of_order_is_decided_in_this_method": false}, "notes_on_the_results": {"notes": ["The basins leave out 2% of the cell, where the density is under 0.001 electrons per bohr³.", "The remaining notes are on the crystal's structure and ground state.", "Its Eu has a moment of about 6 μB, which marks it as trivalent, or nearly so. The real trivalent ion has no moment in its ground state, since its orbital moment, which is left out here, cancels its spin. r²SCAN also puts its one empty majority-spin 4f level at or just above the Fermi level, which closes any real gap or makes it far too narrow.", "The magnetic order is undecided, since the lowest states are too close to rank with confidence."]}, "run_times": {"this_property": ["Our DFT code, r²SCAN single point with Bader charges (72 atoms, 54 k-points, spin-polarised): 4.7 min on 16 vCPUs (AMD EPYC)."]}}